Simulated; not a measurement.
{"fragment": "BOC(CH3)(CHC(CH3)(O))", "formula": "BC5H7O2", "face": "Ru(0001)", "about": "Part of a network of reactions for the thermal atomic layer deposition of Ru on itself. The slab was cut from the crystal at rev-vdW-DF2's lattice (a = 2.711, c = 4.276 Å), and is 6.4 Å thick, with its lowest 50% of atoms held. In rev-vdW-DF2's tests of this slab with Cl, CO and an adatom, a finer k-mesh than the energies' moved an energy of adsorption by up to 0.01 eV (0.5%), a wider cell (where the site was the same) by 0.01 eV (0.6%), and more held layers by 0.07 eV (3.3%), where the percentages are of those energies' mean size.", "method": "Plane-wave PAW DFT. rev-vdW-DF2 made the structures and vibrations, from starts that learned potentials proposed, and r²SCAN+rVV10, optB88-vdW and RPBE are single points on those structures. optB88-vdW is close kin to rev-vdW-DF2, so their agreement shows little, and RPBE has no dispersion, so it binds large fragments too weakly. A star marks what is adsorbed. Each fragment is alone in its cell on a clean face, where a film that grows is crowded and rough. Energies are electronic, with no zero-point energy unless they say so. The slab is Ru64, with its lowest 32 atoms held, in a cell of 1.02 nm² by 25 Å, with a dipole correction. Its k-mesh is 2×2 shifted for structures and 3×3 shifted for energies, which are extrapolated from a Gaussian smearing of 0.2 eV. Each energy had a search for lower electronic states. rev-vdW-DF2's also tested for a magnet, and the other methods have spin only where it found one. Free molecules and solids were relaxed in rev-vdW-DF2 too, in cells and meshes of their own, and each method has one cutoff for them and the slab. Atoms count as bonded within 1.22 times the sum of their covalent radii plus 0.1 Å, and hollows of different stacking aren't told apart. Wavenumbers are with the slab held still, so by the reduced mass the stretch of a bond to one of its atoms is too low, by up to about half where that atom is much the lighter.", "search": "The learned potential PET-MAD relaxed 112 starts, which were made by docking it at random sites. It then tried 96 changes to the lowest. Another learned potential relaxed 144 more starts. DFT relaxed 5 of the proposed structures.", "known_errors": ["Against 9 binding energies of H, O and small molecules on Ru, Rh and Ir, derived from measurements, the mean absolute error was 0.33 eV (29% of the mean size) in rev-vdW-DF2, 0.49 (43%) in r²SCAN+rVV10, 0.33 (29%) in optB88-vdW and 0.29 (25%) in RPBE. In rev-vdW-DF2, all of them were too strong. RPBE's error is mostly that of NH₃ and two alkanes, which it binds too weakly or not at all. In rev-vdW-DF2, 7 differences between them of over 0.2 eV (0.61 on average) were 25% off, and 100% had the right sign. So rev-vdW-DF2 missed our pass mark (0.2 eV and 25%, with differences under 50% off and 85% right in sign). Trends between faces are barely tested. No measured case had a halogen, a precursor or a large ligand, or was on Mo or a compound.", "A random 75 early fragments were searched again, about three times as hard and from another seed. In rev-vdW-DF2 that found a state over 0.1 eV lower (3% of a mean formation energy) in 6 of them, by at most 0.8 eV. The larger ones among them had had about 50 to 65 starts on PET-MAD, where later ones have 112."], "first_starts_that_became_something_else_on_PET-MAD": {"cyclo[BC(CH3)(CHC(CH3)(O))O]*": 61}, "formation_energy_eV": {"reaction": "BH3(g) + 2 H2O(g) + 5 CH4(g) → BOC(CH3)(CHC(CH3)(O))* + 10 H2(g)", "rev-vdW-DF2": 1.93, "r²SCAN+rVV10": 2.27, "optB88-vdW": 1.99, "RPBE": 4.82, "range": "2.89 eV, 105% of their mean size (0.34 eV without RPBE)", "signs": "agree"}, "in_rev-vdW-DF2": {"bonded": "B to 3 Ru; C to 1 Ru (×2); O to 1 Ru", "bonds_to_the_slab_Å": {"B1–Ru(s)": [2.12, 2.15, 2.25], "C3–Ru(s)": [2.15], "C8–Ru(s)": [2.32], "O15–Ru(s)": [2.04]}, "own_bonds_Å": {"B1–O2": 1.36, "O2–C3": 1.49, "C3–C4": 1.51, "C3–C8": 1.5, "C8–C10": 1.42, "C10–C11": 1.5, "C10–O15": 1.31}, "bader_charge_e": -0.53, "bader_charges_e": {"B1": 0.84, "O2": -1.25, "C3": 0.24, "C4": 0.02, "C8": -0.12, "C10": 0.65, "C11": 0.01, "O15": -1.06}, "work_function_eV": {"clean": 5.3, "with_it": 4.72}, "d_band_centre_of_the_bonded_atoms_when_clean_eV": -1.46, "largest_move_of_a_slab_atom_Å": 0.12, "wavenumbers_cm-1": "73 82 99 122 179 194 218 244 276 306 315 341 356 395 425 448 497 577 633 669 795 869 924 978 982 989 1041 1131 1178 1234 1316 1342 1347 1368 1383 1397 1420 1431 2836 2838 2899 2929 2943 3022 3039", "poses_and_their_eV_above_it_on_the_structures_mesh": [["B to 3 Ru; C to 1 Ru (×2); O to 1 Ru", 0.0], ["B to 3 Ru; C to 1 Ru (×3); O to 2 Ru", 0.03], ["B to 3 Ru; O to 1 Ru; C to 1 Ru (×3); O to 2 Ru", 0.05], ["B to 3 Ru; O to 1 Ru (×2); C to 1 Ru (×3)", 0.08]], "structure_Å": "B1 0.00 0.00 1.49; O2 -0.11 0.62 2.70; C3 0.22 1.95 2.12; C4 1.55 2.36 2.74; H5 1.86 3.37 2.41; H6 2.35 1.65 2.50; H7 1.45 2.39 3.84; C8 -0.81 3.02 2.27; H9 -0.47 3.92 2.79; C10 -2.21 2.79 2.35; C11 -3.11 3.76 3.06; H12 -4.07 3.89 2.51; H13 -2.65 4.74 3.22; H14 -3.39 3.31 4.04; O15 -2.74 1.64 2.03; Ru(s) -1.26 -0.91 0.05; Ru(s) 1.51 -0.89 0.07; Ru(s) 0.18 1.55 0.01; Ru(s) -1.22 3.79 0.11; Ru(s) -2.61 1.46 0.00"}, "doubts": ["Some of these results are doubtful; see the notes after them."], "notes_on_the_results": {"doubts": ["In DFT 1 of its 5 starts didn't stay whole, and the lowest of those became cyclo[BC(CH3)(CHC(CH3)(O))O]*, so this minimum may be a high and short-lived one, whose energy is no guide to how strongly the face binds it."]}, "run_times": ["a search for a fragment's poses with the learned potential PET-MAD (79 atoms): 607 s on 16 vCPUs (Intel Xeon).", "relaxations with a learned potential, and not DFT (79 atoms): 21 s on one shared H100.", "rev-vdW-DF2 relaxation of a slab, 6 runs (64 to 79 atoms): 29 to 237 s each on 16 vCPUs (AMD EPYC, Intel Xeon).", "rev-vdW-DF2 single point on a slab, with a search for lower electronic states, 4 runs (64 to 79 atoms): 18 to 319 s each on 16 vCPUs (AMD EPYC).", "r²SCAN+rVV10 single point on a slab, with a search for lower electronic states, 2 runs (64 to 79 atoms): 115 to 172 s each on 16 vCPUs (AMD EPYC).", "optB88-vdW single point on a slab, with a search for lower electronic states, 2 runs (64 to 79 atoms): 35 to 66 s each on 16 vCPUs (AMD EPYC).", "RPBE single point on a slab, with a search for lower electronic states, 2 runs (64 to 79 atoms): 31 to 38 s each on 16 vCPUs (AMD EPYC).", "rev-vdW-DF2 force constants of an adsorbate by finite differences in the DFT code, 3 runs (79 atoms): 466 to 1,519 s each on 16 vCPUs (AMD EPYC, Intel Xeon)."]}